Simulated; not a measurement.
{"film": "amorphous In–Ga oxide (In:Ga = 1:5)", "defect": "an oxygen vacancy", "method": "Plane-wave PAW DFT in VASP 6.6.1, with the potentials In_d, Ga_d_GW, Zn, O and H, at 450 eV, in a periodic amorphous cell of about 72 metal atoms, made self-consistent at the one k-point (¼, ¼, ¼). Each run begins with a rough one in PBEsol, which in a charged cell gives a BRMIX warning, as it starts from neutral atoms. Every run is a single point at a structure that r²SCAN relaxed in our DFT code, in a cell that a learned potential had quenched. A defect's structure is a minimum from a search about one site. It needn't be the lowest there, nor its charge the stable one. The cell has one defect for about 100 O, and a uniform background cancels any charge. Its O are matched to the perfect film's by the least movement, which also names any vacant site, and a distance from the defect is from the nearest of that site and its H. r²SCAN and LAK are meta-GGAs, and HSE06 is a screened hybrid. A quadrupole coupling, as NMR sees it, is C_Q = eQV_zz/h, where V_zz is the largest principal value in size of the electric field gradient at the nucleus, with the atoms at rest and no spin. η is that tensor's asymmetry, from 0 to 1, and near 1 the sign of C_Q means little. Q is 2.85783 for ²H, −25.58 for ¹⁷O, 772 for ¹¹⁵In, 107 for ⁷¹Ga and 122 for ⁶⁷Zn, in mb (Pyykkö, Mol. Phys. 116, 1328, 2018), the last good to 8%. The cores are frozen, so their polarisation is left out. The atoms described are any H, any hydroxyl's O, the nearest metal to any H on metal and, where electrons are trapped, the nearby metal or pair of metals whose spheres gain most s electrons in r²SCAN. Beside an H, those must also match the metals that hold the electrons in our DFT code. If that leaves no O or no metal, the most changed one is added, which is that within 4 Å whose 1s level the defect moves most, up or down. In, Ga and Zn count as bonded to O within 2.65, 2.35 and 2.5 Å, and to H within 2.45, 2.2 and 2.25, and H to O within 1.3.", "film's_making": "The film is modelled by 8 cubic, periodic and stoichiometric cells of 180 atoms, with no surface and no hydrogen of their own. A learned potential cooled each from a melt, at 10 K/ps from 1,900 to 700 K, at no pressure. r²SCAN relaxed the cells to zero pressure, though a cube keeps a shear stress of about 1 GPa, and aged them: it put a vacancy (neutral, and +2) or a proton at each O, or a hydride beside each metal atom, relaxed, undid that and relaxed again, and kept any form that was over 0.04 eV lower with no O–O or metal–metal bond. A wider search can still find lower ones. A sputtered or ALD film isn't made so, and its structure may differ.", "known_errors": "Against PySCF's r²SCAN with all electrons in 11 small molecules, the gradients at In, Ga and Zn were on average 10 to 12% too small with the usual potentials, and 2 to 4% with semicore ones, which free the next s and p shells. With either they were about 4% too small at O, and 3% too large at H. In four cells of amorphous InGaZnO₄, semicore potentials raised In's by 10%, Ga's by 9% and Zn's by 4%. No value here is corrected for that. In five defects' cells with the usual potentials, a cutoff of 600 eV or four k-points moved an element's in r²SCAN by under 1% on average. No larger cell was tried, and no second code has repeated a film.", "lab_check": "Against seven measured couplings of Zn, Ga and O in crystalline oxides and hydroxides, r²SCAN's median miss was 20%, which misses our bar of 15%, LAK's 20% and HSE06's 18%. r²SCAN's were 20 to 26% too small at three Ga, 43% at the one Zn, and up to 17% too large at three O. With semicore potentials, which we tried afterwards, its median miss was 18%. We found none at In or H, or in a film.", "series": "Quadrupole couplings: oxygen vacancies in amorphous In–Ga oxide (In:Ga = 1:5)", "cell": {"name": "cell 7, site 94", "atoms_with_no_defect": "In12 Ga60 O108", "side_Å": 12.94, "film's_density_g/cm³": 5.5}, "charge": "+2", "metals_about_the_vacant_site_in_the_perfect_film": "Ga3", "atoms_within_4_Å_of_the_defect_or_described_below,_by_their_numbers_in_this_cell,_xyz_in_Å": "the vacant site: 0.00 0.00 0.00; Ga 25: 1.90 -0.67 -0.11; Ga 63: -1.22 0.01 -1.63; O 121: -0.99 -0.87 1.75; O 125: 1.83 0.81 0.93; O 126: -2.24 0.30 -0.07; Ga 20: -1.44 0.99 1.54; O 89: -0.73 2.39 0.30; O 145: 1.23 -2.36 -0.29; O 132: -1.16 -1.79 -1.84; O 91: -0.15 1.16 -2.59; Ga 37: 1.07 2.50 0.83; O 104: 2.17 -0.20 -1.87; Ga 34: -2.51 -1.49 0.61; O 84: -0.06 1.61 2.65; Ga 33: 1.68 1.46 -2.51; Ga 30: -0.38 -3.26 -0.80; O 177: 1.85 2.81 -1.09; Ga 59: -0.25 -2.04 2.99; O 144: -1.82 -3.16 0.42; O 176: 3.49 -1.14 0.68; O 78: -2.63 0.54 -2.67; Ga 47: 1.08 0.58 3.76", "nuclei": [{"nucleus": "¹⁷O of atom 125", "is": "the most changed O within 4 Å", "neighbours_(and_how_many_O_each_metal_has)": "Ga at 1.82 Å (4 O), Ga at 1.86 Å (5 O), Ga at 2.10 Å (5 O)", "from_the_defect_Å": 2.21, "in_the_perfect_film": "Ga at 1.82 Å (5 O), Ga at 1.89 Å (5 O), Ga at 1.92 Å (5 O)", "moved_from_there_Å": 0.4, "in_the_perfect_film_in_r²SCAN": {"C_Q_MHz": 4.79, "η": 0.67}, "C_Q_MHz": {"r²SCAN": 5.39, "LAK": 5.14, "HSE06": 5.53}, "η": {"r²SCAN": 0.56, "LAK": 0.56, "HSE06": 0.57}}, {"nucleus": "⁷¹Ga of atom 25", "is": "the most changed metal within 4 Å", "neighbours": "O at 1.82, 1.83, 1.83 and 1.84 Å; nearest metal Ga at 2.83 Å", "from_the_defect_Å": 2.02, "in_the_perfect_film": "O at 1.84, 1.88, 1.90, 1.92 and 1.92 Å; nearest metal Ga at 2.89 Å", "moved_from_there_Å": 0.19, "in_the_perfect_film_in_r²SCAN": {"C_Q_MHz": 16.7, "η": 0.2}, "C_Q_MHz": {"r²SCAN": 23.6, "LAK": 23.6, "HSE06": 24.3}, "η": {"r²SCAN": 0.62, "LAK": 0.63, "HSE06": 0.65}}], "other_atoms_within_4_Å": {"columns": "the atom (and its neighbours), its distance from the defect in Å, C_Q in MHz in the perfect film in r²SCAN, the same here in r²SCAN, LAK and HSE06, and η here in r²SCAN", "rows": ["Ga 63 (4 O, was 5 O) 2.04 -21.6 16.8 16.9 17.4 0.85", "O 121 (Ga3) 2.19 -4.90 -4.46 -4.22 -4.64 0.75", "O 126 (Ga4) 2.26 2.28 -2.17 -2.13 -2.19 0.33", "Ga 20 (5 O, was 6 O) 2.33 18.2 -16.3 -16.5 -16.6 0.55", "O 89 (Ga3) 2.52 6.58 5.81 5.50 5.99 0.68", "O 145 (Ga3) 2.68 5.20 6.23 5.88 6.40 0.19", "O 132 (Ga3) 2.82 3.28 4.70 4.45 4.81 0.65", "O 91 (Ga3) 2.84 4.59 5.73 5.35 5.94 0.18", "Ga 37 (5 O) 2.84 28.6 27.0 27.5 28.1 0.69", "O 104 (Ga3) 2.87 5.31 5.31 4.95 5.51 0.12", "Ga 34 (5 O) 2.98 -10.5 -13.0 -13.3 -13.5 0.43", "O 84 (InGa3) 3.10 -2.48 -2.88 -2.79 -2.92 0.51", "Ga 33 (4 O) 3.36 12.9 -15.5 -15.7 -16.1 0.29", "Ga 30 (5 O) 3.38 19.6 22.1 22.2 22.6 0.19", "O 177 (InGa3) 3.54 2.54 2.88 2.77 2.91 0.61", "Ga 59 (4 O) 3.62 22.9 17.6 17.6 18.3 0.07", "O 144 (Ga3) 3.67 5.14 4.99 4.71 5.12 0.09", "O 176 (Ga3) 3.73 3.57 3.76 3.40 4.01 0.68", "O 78 (Ga4, was Ga3) 3.78 4.03 4.21 3.97 4.38 0.58", "Ga 47 (4 O) 3.95 15.5 15.7 15.7 16.1 0.50"]}, "run_times": ["r²SCAN ground state, with core levels and field gradients, in VASP, 2 runs (179 to 180 atoms): 568 to 588 s each on 16 vCPUs (Intel Xeon).", "LAK ground state, with core levels and field gradients, in VASP (179 atoms): 676 s on 16 vCPUs (Intel Xeon).", "HSE06 ground state, with core levels and field gradients, in VASP (179 atoms): 3,458 s on 16 vCPUs (AMD EPYC)."]}